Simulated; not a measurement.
{"film": "amorphous In–Ga–Zn oxide (In:Ga:Zn = 5:1:6)", "defect": "one H in an oxygen vacancy", "method": "Plane-wave PAW DFT in VASP 6.6.1, with the potentials In_d, Ga_d_GW, Zn, O and H, at 450 eV, in a periodic amorphous cell of about 72 metal atoms, made self-consistent at the one k-point (¼, ¼, ¼). Each run begins with a rough one in PBEsol, which in a charged cell gives a BRMIX warning, as it starts from neutral atoms. Every run is a single point at a structure that r²SCAN relaxed in our DFT code, in a cell that a learned potential had quenched. A defect's structure is a minimum from a search about one site. It needn't be the lowest there, nor its charge the stable one. The cell has one defect for about 100 O, and a uniform background cancels any charge. Its O are matched to the perfect film's by the least movement, which also names any vacant site, and a distance from the defect is from the nearest of that site and its H. r²SCAN and LAK are meta-GGAs, and HSE06 is a screened hybrid. A shift is a core electron's binding energy, as XPS sees it, less its element's mean in the perfect cell. An initial-state shift has no hole, and is that of the depth of r²SCAN's 1s level, for the metals too. A shift with the hole comes from the cost in total energy of taking an electron from one atom's O 1s, In 3d, Ga 2p or Zn 2p shell and out of the cell, while the valence electrons relax, without spin, and the atoms and the other core electrons are held. That cost less the 1s level's depth is set against its mean over eight O, or two atoms of that metal, drawn at random from the perfect cell, and the difference is added to the initial-state shift. A defect's cell is aligned with the perfect one on the levels of the half of the atoms that lie furthest from the defect. The atoms described are any hydroxyl's O, the nearest metal to any H on metal and, where electrons are trapped, the nearby metal or pair of metals whose spheres gain most s electrons in r²SCAN. Beside an H, those must also match the metals that hold the electrons in our DFT code. If that leaves no O or no metal, the most changed one is added, which is that within 4 Å whose 1s level the defect moves most, up or down. In, Ga and Zn count as bonded to O within 2.65, 2.35 and 2.5 Å, and to H within 2.45, 2.2 and 2.25, and H to O within 1.3.", "film's_making": "The film is modelled by 7 cubic, periodic and stoichiometric cells of 162 atoms, with no surface and no hydrogen of their own. A learned potential cooled each from a melt, at 10 K/ps from 1,900 to 700 K, at no pressure. 1 more of this film's cells was dropped for beginning to crystallise. r²SCAN relaxed the cells to zero pressure, though a cube keeps a shear stress of about 1 GPa, and aged them: it put a vacancy (neutral, and +2) or a proton at each O, or a hydride beside each metal atom, relaxed, undid that and relaxed again, and kept any form that was over 0.04 eV lower with no O–O or metal–metal bond. A wider search can still find lower ones. A sputtered or ALD film isn't made so, and its structure may differ.", "known_errors": "An initial-state shift can have the wrong sign beside a defect: in our first 450 or so defects, r²SCAN's hole added 0.4 to 1.0 eV at a hydroxyl, and took 0.3 to 1.0 eV from a metal with trapped electrons, 0.2 ± 0.1 from a hydride's metal and 0.1 ± 0.2 from an O beside a vacancy. Beside a charged defect that was alone, with no free carriers, the shifts would be roughly 0.2 eV higher for each positive charge and lower for each negative one, which can be 100% of them, and that isn't added. The few drawn atoms leave the zero of the shifts with a hole unsure by about 0.04 eV, or 8% of a shift of 0.5 eV. In five defects' cells, a cutoff of 600 eV or four k-points moved r²SCAN's shifts by at most 0.01 eV, or 2% of their mean size. Between gases, such shifts were within about 5% of those of PySCF with all electrons, though each metal had only two or three gases. No larger cell was tried, and no second code has repeated a film.", "lab_check": "Against hydroxyls' measured O 1s shifts in eight crystalline hydroxides and oxyhydroxides, r²SCAN's were 14% (0.16 eV) off on average, mostly too small, which passes our bar of 25%. LAK's and HSE06's were 12% off. In amorphous InGaZnO₄, ZnGa₂O₄ and ZnAl₂O₄, seven separations of O 1s from a metal's line, less the same in that metal's own oxide, were 92% (0.23 eV) off in r²SCAN, which misses that bar, though the sources themselves scatter by 0.1 to 0.3 eV. The shifts of metal–metal bonds in GaSe and InSe had the right sign and were 33% too small, but are too few for a test. No shift at a vacancy or a hydride was checked.", "series": "XPS shifts: single H atoms in oxygen vacancies in amorphous In–Ga–Zn oxide (In:Ga:Zn = 5:1:6)", "cell": {"name": "cell 3, site 79", "atoms_with_no_defect": "In30 Ga6 Zn36 O90", "side_Å": 12.78, "film's_density_g/cm³": 6.14}, "charge": "+1", "hydrogen_is": "H on metal", "metals_about_the_vacant_site_in_the_perfect_film": "In2Zn2", "atoms_within_4_Å_of_the_defect_or_described_below,_by_their_numbers_in_this_cell,_xyz_in_Å": "the vacant site: 0.03 0.17 0.35; H 161: 0.00 0.00 0.00; In 8: 0.97 0.31 -1.59; Zn 39: 0.01 -1.69 1.06; Zn 65: 1.09 0.52 2.24; In 14: -1.00 2.18 0.12; O 82: -0.14 2.09 1.98; O 89: -0.71 -2.48 -0.43; O 158: 1.69 -1.28 1.80; O 145: 0.47 2.27 -1.34; O 72: 3.04 0.68 -0.87; O 140: -2.95 1.55 0.36; O 92: -1.15 -2.01 2.69; O 117: 2.52 1.81 2.06; O 116: 1.60 -1.05 -2.93; O 95: -3.18 -0.72 -1.38; O 133: -0.72 0.41 -3.44; Zn 69: -2.39 0.56 -2.56; Zn 62: -2.45 -2.50 -1.13; Ga 31: -3.69 -0.10 0.34; O 122: 2.47 -2.73 -0.70; O 93: 0.64 0.28 4.14; Ga 35: 3.73 1.31 0.79; Zn 71: 1.28 3.51 2.04", "atoms": [{"line": "O 1s of atom 93", "is": "the most changed O within 4 Å", "neighbours_(and_how_many_O_each_metal_has)": "Zn at 1.94 Å (4 O), Zn at 1.96 Å (4 O), Zn at 1.96 Å (4 O), In at 2.28 Å (6 O)", "from_the_defect_Å": 3.84, "in_the_perfect_film": "Zn at 1.96 Å (4 O), Zn at 1.98 Å (4 O), Zn at 2.00 Å (4 O), In at 2.34 Å (6 O)", "moved_from_there_Å": 0.58, "initial-state_shift_in_r²SCAN_eV": -0.14, "of_which_the_change_from_the_perfect_film_eV": -0.41, "shift_with_the_hole_eV": {"r²SCAN": -0.13, "LAK": -0.16, "HSE06": -0.16}}, {"line": "In 3d of atom 8", "is": "the nearest metal to an H on metal", "neighbours": "O at 2.01, 2.04, 2.22 and 2.51 Å; H at 1.89 Å; nearest metal In at 3.22 Å", "from_the_defect_Å": 1.89, "in_the_perfect_film": "O at 1.98, 2.02, 2.12 and 2.22 Å; nearest metal In at 3.15 Å", "moved_from_there_Å": 0.05, "initial-state_shift_in_r²SCAN_eV": 0.42, "of_which_the_change_from_the_perfect_film_eV": 0.33, "shift_with_the_hole_eV": {"r²SCAN": 0.2, "LAK": 0.19, "HSE06": 0.25}}], "other_atoms_within_4_Å": {"columns": "the atom (and its neighbours), its distance from the defect in Å, its initial-state shift in r²SCAN, and the change in that from the perfect film, in eV", "rows": ["Zn 39 (3 O and 1 H, was 4 O) 1.99 0.69 0.82", "Zn 65 (4 O) 2.20 0.26 0.02", "In 14 (4 O and 1 H, was 5 O) 2.28 0.00 0.42", "O 82 (In2Zn2) 2.53 0.16 0.29", "O 89 (Zn3) 2.62 -0.54 0.17", "O 158 (InZn2) 2.64 0.12 0.36", "O 145 (In2Zn) 2.67 -0.15 0.22", "O 72 (In3Ga) 3.23 0.54 0.10", "O 140 (InGaZn) 3.28 -0.36 0.20", "O 92 (InGaZn2) 3.41 0.53 -0.02", "O 117 (GaZn3) 3.43 0.08 -0.07", "O 116 (In2Zn2, was In2Zn) 3.50 -0.11 0.15", "O 95 (InGaZn2) 3.54 0.39 0.07", "O 133 (InZn3, was Zn3) 3.54 0.37 0.18", "Zn 69 (3 O, was 4 O) 3.55 0.52 0.22", "Zn 62 (4 O) 3.68 0.23 0.05", "Ga 31 (4 O) 3.70 0.03 0.12", "O 122 (In2Zn, was In2Zn2) 3.75 -0.04 0.11", "Ga 35 (4 O) 3.89 -0.12 0.04", "Zn 71 (5 O) 3.95 0.00 0.01"]}, "initial-state_shifts_in_r²SCAN_of_the_cell's_89_O": {"mean_change_from_the_perfect_film_of_the_13_within_4_Å_eV": 0.11, "greatest_eV": {"here": 0.92, "at_the_same_sites_in_the_perfect_film": 0.88}, "number_over_+0.8_eV": {"here": 2, "at_the_same_sites_in_the_perfect_film": 2}}, "rough_addition_to_the_shifts_beside_the_defect_if_it_were_alone,_with_no_background_or_free_carriers,_as_a_point_charge_in_the_film's_calculated_static_permittivity_eV": 0.19, "mean_seconds_for_one_hole_on_16_vCPUs,_with_the_last_two_starting_from_r²SCAN's_orbitals": {"the start in PBEsol": 264, "r²SCAN": 400, "LAK": 472, "HSE06": 2712}, "run_times": ["r²SCAN ground state, with core levels and field gradients, in VASP, 2 runs (162 atoms): 562 to 588 s each on 16 vCPUs (AMD EPYC).", "single points with a core hole in r²SCAN, then LAK, then HSE06, in VASP, 2 runs (162 atoms): 3,666 to 4,036 s each on 16 vCPUs (AMD EPYC, Intel Xeon).", "LAK ground state, with core levels and field gradients, in VASP (162 atoms): 612 s on 16 vCPUs (Intel Xeon).", "HSE06 ground state, with core levels and field gradients, in VASP (162 atoms): 2,845 s on 16 vCPUs (Intel Xeon)."]}